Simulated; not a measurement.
{"step": "CH3CCH* → CH2CCH* + H*", "face": "CoSi₂(110)", "about": "Part of a network of reactions for the thermal atomic layer deposition of CoSi2 on itself. The slab was cut from the crystal at rev-vdW-DF2's lattice (a = 5.349 Å), and is 7.6 Å thick, with its lowest 60% of atoms held and Co and Si outermost. In rev-vdW-DF2 its surface energy is 16% above that of the lowest face that was tried, (111), at chemical potentials midway between those of the film's equilibria with its two neighbouring solids. In rev-vdW-DF2's tests of this slab with Cl, CO and an adatom, a finer k-mesh than the energies' moved an energy of adsorption by up to 0.03 eV (1.8%), a wider cell (where the site was the same) by 0.02 eV (1.3%), and more held layers by 0.03 eV (1.8%), where the percentages are of those energies' mean size.", "method": "Plane-wave PAW DFT in our DFT code. rev-vdW-DF2 made the structures and vibrations, from starts that learned potentials proposed, and r²SCAN+rVV10, optB88-vdW and RPBE are single points on those structures. optB88-vdW is close kin to rev-vdW-DF2, so their agreement shows little, and RPBE has no dispersion, so it binds large fragments too weakly. A star marks what is adsorbed. Each fragment is alone in its cell on a clean face, where a film that grows is crowded and rough. Energies are electronic, with no zero-point energy unless they say so. The slab is Co30Si60, with its lowest 54 atoms held, in a cell of 1.21 nm² by 25 Å, with a dipole correction. Its k-mesh is 2×2 shifted for structures and 3×3 shifted for energies, which are extrapolated from a Gaussian smearing of 0.2 eV. Each energy had a search for lower electronic states. rev-vdW-DF2's also tested for a magnet, and the other methods have spin only where it found one. Wavenumbers are with the slab held still, so by the reduced mass the stretch of a bond to one of its atoms is too low, by up to about half where that atom is much the lighter. Reactants and products are each at their lowest found, and apart, from runs that aren't among those timed here. Free molecules and solids were relaxed in rev-vdW-DF2 too, in cells and meshes of their own, and each method has one cutoff for them and the slab. Atoms count as bonded within 1.22 times the sum of their covalent radii plus 0.1 Å, and hollows of different stacking aren't told apart.", "search": "The learned potential PET-MAD began 18 scans and 40 guesses with the bonds half made, and refined the lowest, which it also tried at 24 other places. Another learned potential climbed from 32 copies of the lowest tops. DFT tried 3 of the lowest paths, and a lower one may exist. Moves between sites and conformers are taken to be faster than the step. One calculator jumped between all these structures, which is the likely cause of any warning on its trajectory's energy.", "known_errors": ["Against 15 barriers of small molecules on Ru, Rh, Ir and NiAl, derived from measurements (three are those of functionals that match molecular beams, one of them RPBE), the mean absolute error was 0.41 eV (46% of the mean size) in rev-vdW-DF2, 0.50 (55%) in r²SCAN+rVV10, 0.35 (39%) in optB88-vdW and 0.16 (18%) in RPBE. On average rev-vdW-DF2 put the 7 from the gas 0.56 eV (77%) too low, the 5 splittings on the surface 0.29 eV (31%) too low and the 3 recombinations 0.28 eV (22%) too high. In rev-vdW-DF2, 29 differences between them of over 0.2 eV (0.87 on average) were 58% off, and 86% had the right sign. So rev-vdW-DF2 missed our pass mark (0.2 eV and 25%, with differences under 50% off and 85% right in sign). RPBE met it. Trends between faces are barely tested. No measured case had a halogen, a precursor or a large ligand, or was on Mo or a silicide.", "A random 162 steps were searched again on PET-MAD alone, about three times as hard and from another seed. In rev-vdW-DF2 its top was over 0.1 eV lower (about 14% of a typical barrier) in 24, and that much higher in 11. Only 10 of the lower ones were converged saddles that lead to the products, and those were at most 0.5 eV lower.", "As a test of the program alone, VASP made r²SCAN+rVV10 single points on the same structures for 1099 steps of smaller fragments without spin. Its barriers differed from our DFT code's by a mean 0.004 eV (0.6% of their mean size), and by at most 0.03."], "outcome": "The top is a saddle that was converged on DFT's forces, with a negative curvature along its mode. DFT relaxations from its two sides gave the structures before and after it. Those could stop at 0.05 eV/Å, so either may be a shelf and no true minimum.", "top_above_the_reactants_eV": {"rev-vdW-DF2": 1.16, "r²SCAN+rVV10": 1.26, "optB88-vdW": 1.19, "RPBE": 1.3, "range": "0.14 eV, 11% of their mean size (0.10 eV without RPBE)"}, "top_above_the_free_molecule_eV": {"rev-vdW-DF2": -1.36, "r²SCAN+rVV10": -1.61, "optB88-vdW": -1.25, "RPBE": -0.4, "range": "1.21 eV, 105% of their mean size (0.36 eV without RPBE)", "signs": "agree"}, "reaction_energy_eV": {"rev-vdW-DF2": 0.55, "r²SCAN+rVV10": 0.56, "optB88-vdW": 0.52, "RPBE": 0.72, "range": "0.20 eV, 34% of their mean size (0.04 eV without RPBE)", "signs": "agree"}, "rates": {"about": "By transition-state theory, at kT/h over the highest in free energy of the top and the two sides, with no tunnelling, diffusion or count of equivalent paths. Where two fragments meet, a constant is per site, and is to be multiplied by both coverages. The adsorbate's atoms vibrate harmonically on a rigid slab, with imaginary modes and those under 50 cm⁻¹ raised to that, which understates the entropy of what is loosely bound.", "°C": [200, 300, 400], "forward": {"rev-vdW-DF2_zero_point_change_to_the_top_eV": -0.17, "rev-vdW-DF2_prefactor_over_the_top_at_300_°C_per_s": "4.8e+12", "log10_rate_constant_per_s": {"rev-vdW-DF2": [2.1, 4.0, 5.3], "r²SCAN+rVV10": [1.0, 3.1, 4.5], "optB88-vdW": [1.7, 3.7, 5.1], "RPBE": [0.6, 2.7, 4.3], "range": [1.5, 1.3, 1.0], "range_without_RPBE": [1.1, 0.9, 0.8]}}, "backward": {"rev-vdW-DF2_zero_point_change_to_the_top_eV": -0.06, "rev-vdW-DF2_prefactor_over_the_top_at_300_°C_per_s": "2.0e+13", "log10_rate_constant_per_s": {"rev-vdW-DF2": [7.4, 8.5, 9.3], "r²SCAN+rVV10": [6.4, 7.7, 8.6], "optB88-vdW": [6.7, 7.9, 8.8], "RPBE": [7.7, 8.8, 9.5], "range": [1.3, 1.1, 0.9], "range_without_RPBE": [1.0, 0.8, 0.7]}}, "from_the_gas": {"about": "Of an ideal gas that is trapped at every collision, and then either leaves or takes this step, on 15 sites a nm².", "collisions_per_site_and_s_at_10_Pa": [13000.0, 12000.0, 11000.0], "log10_chance_per_collision": {"rev-vdW-DF2": [0.0, 0.0, 0.0], "r²SCAN+rVV10": [0.0, 0.0, 0.0], "optB88-vdW": [0.0, 0.0, 0.0], "RPBE": [-0.3, -1.0, -1.5], "range": [0.3, 1.0, 1.5], "range_without_RPBE": [0.0, 0.0, 0.0]}}}, "in_rev-vdW-DF2": {"apart": {"CH3CCH*": "C to 1 Co and 1 Si (×2)", "CH2CCH*": "C to 1 Co and 1 Si (×2); C to 1 Co", "H*": "H to 1 Co and 1 Si"}, "along_the_path": {"before": {"eV_against_the_top_on_the_structures_mesh": -0.91, "parting_C4–H6_Å": 1.1, "bonded": "C to 1 Si (×2)"}, "top": {"eV_against_the_top_on_the_structures_mesh": 0.0, "parting_C4–H6_Å": 1.73, "bonded": "C to 1 Si; C to 1 Co and 1 Si; C to 1 Co; H to 1 Co"}, "after": {"eV_against_the_top_on_the_structures_mesh": -0.26, "parting_C4–H6_Å": 2.59, "bonded": "C to 1 Co and 1 Si (×2); C to 1 Co; H to 1 Co and 1 Si"}}, "at_the_top": {"bonds_to_the_slab_Å": {"C1–Si(s)": [1.88], "C3–Si(s)": [1.87], "C3–Co(s)": [2.21], "C4–Co(s)": [2.12], "H6–Co(s)": [1.52]}, "own_bonds_Å": {"C1–H2": 1.1, "C1–C3": 1.46, "C3–C4": 1.44, "C4–H5": 1.1, "C4–H7": 1.09}, "bader_charge_e": -1.55, "bader_charges_e": {"C1": -0.8, "H2": 0.05, "C3": -0.72, "C4": -0.1, "H5": 0.04, "H6": -0.08, "H7": 0.05}, "work_function_eV": {"clean": 5.09, "with_it": 4.65}, "d_band_centre_of_the_bonded_atoms_when_clean_eV": -1.17, "largest_move_of_a_slab_atom_Å": 0.31, "wavenumbers_cm-1": "788i 151 218 248 408 423 451 485 629 687 835 924 1033 1061 1143 1236 1416 1863 2982 3014 3056", "structure_Å": "C1 0.00 0.00 1.25; H2 0.50 -0.10 2.22; C3 -1.41 -0.38 1.23; C4 -2.16 -1.19 2.16; H5 -1.59 -1.85 2.83; H6 -3.17 -2.45 1.53; H7 -3.03 -0.73 2.63; Si(s) 0.37 1.33 -0.02; Co(s) -2.73 -1.83 0.21; Si(s) -2.36 0.53 -0.10"}}, "notes": ["No barrier was sought between the gas and its adsorbed state."], "run_times": ["a search for a fragment's poses with the learned potential PET-MAD (97 atoms): 674 s on 16 vCPUs (Intel Xeon).", "a search for a step's saddles with the learned potential PET-MAD (97 atoms): 2,012 s on 16 vCPUs (Intel Xeon).", "rev-vdW-DF2 search for a saddle and its ends in our DFT code, with the learned potential PET-MAD choosing the steps, 2 runs (97 atoms): 428 to 1,194 s each on 16 vCPUs (AMD EPYC).", "rev-vdW-DF2 relaxation of a slab in our DFT code (90 atoms): 25 s on 16 vCPUs (AMD EPYC).", "rev-vdW-DF2 single point on a slab in our DFT code, with a search for lower electronic states, 3 runs (90 to 97 atoms): 59 to 470 s each on 16 vCPUs (AMD EPYC, Intel Xeon).", "r²SCAN+rVV10 single point on a slab in our DFT code, with a search for lower electronic states, 2 runs (90 to 97 atoms): 132 to 134 s each on 16 vCPUs (AMD EPYC).", "optB88-vdW single point on a slab in our DFT code, with a search for lower electronic states, 2 runs (90 to 97 atoms): 106 to 154 s each on 16 vCPUs (Intel Xeon).", "RPBE single point on a slab in our DFT code, with a search for lower electronic states, 2 runs (90 to 97 atoms): 38 to 141 s each on 16 vCPUs (AMD EPYC, Intel Xeon).", "searches for saddles and their ends with a learned potential, and not DFT (97 atoms): 16 s on one shared H100.", "rev-vdW-DF2 force constants of an adsorbate by finite differences in our DFT code, 2 runs (97 atoms): 392 to 583 s each on 16 vCPUs (Intel Xeon)."]}